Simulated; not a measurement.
{"formula": "Sr2PtCuN", "space_group": "P4/mmm", "property": "electric field gradients and quadrupole couplings", "method": {"name": "r²SCAN", "program": "dft", "known_error": "In our tests on 74 crystals, 83 quadrupole couplings of various elements lay typically 10% from the measured ones, and within 25% four times in five, though small ones can be far off."}, "notes": ["The gradients are for atoms at rest. Vzz is the tensor's principal value of largest size. A coupling is the size of eQVzz/h, for the isotope's tabulated quadrupole moment Q (Stone, IAEA, INDC(NDS)-0833, 2021).", "Spin–orbit coupling is left out, which can move the gradients at and beside Pt. In our tests it moved some heavy elements' by next to nothing, and Bi's in Bi₂Se₃ by over half."], "caution": "Some of these results are doubtful; see the notes after them.", "structure": {"cell": {"a": 5.271, "c": 3.685}, "sites": [["Sr", "2e", 0, 0.5, 0.5], ["Pt", "1a", 0, 0, 0], ["Cu", "1c", 0.5, 0.5, 0], ["N", "1d", 0.5, 0.5, 0.5]], "relaxed_in": "r²SCAN", "starting_structure": "a calculated one from the Alexandria database"}, "values": {"sites": {"Sr": {"Vzz_1e21_V_per_m2": -14.2, "asymmetry": 0.49, "isotope": "87Sr", "quadrupole_coupling_size_MHz": 105, "highest_NQR_line_MHz": 17.1}, "Pt": {"Vzz_1e21_V_per_m2": null}, "Cu": {"Vzz_1e21_V_per_m2": -9.51, "asymmetry": 0.0, "Vzz_axis": "along c (towards a neighbouring N)", "isotope": "63Cu", "quadrupole_coupling_size_MHz": 50.6, "highest_NQR_line_MHz": 25.3}, "N": {"Vzz_1e21_V_per_m2": 3.43, "asymmetry": 0.0, "isotope": "14N", "quadrupole_coupling_size_MHz": 1.69, "highest_NQR_line_MHz": 1.27}}}, "ground_state": {"method": "r²SCAN", "program": "dft", "energy_above_hull_meV_per_atom": 84, "magnetic_order": "none"}, "notes_on_the_results": {"notes": ["In 10²¹ V/m², Vzz comes out as −7.75 (asymmetry 0.00) at Pt. That isn't given as a value, since it's what is left of large parts that cancel, on which our codes have disagreed.", "By Löwdin's projections, Cu's d orbitals hold 9.55 electrons, and dxy + dx²−y² − (dxz + dyz)/2 − dz² is +0.29, with z along the axis of Vzz. These counts move charge from anions to cations, so they compare only between sites with like neighbours, and to about 0.03 electron. A positive imbalance makes Vzz more positive, but uneven p orbitals, which aren't counted, often outweigh it.", "At Sr and N, a coarser mesh of k-points may change the gradient by up to a quarter, or by 0.04 × 10²¹ V/m² where it is small."]}, "run_times": {"this_property": ["r²SCAN single point with electric field gradients, 2 runs (5 atoms): 20 s (1,782 k-points) and 35 s (3,630 k-points) on 4 vCPUs (Intel Xeon).", "r²SCAN single point (5 atoms, 882 k-points): 16 s on 4 vCPUs (Intel Xeon).", "Together these used 4.7 vCPU-minutes."]}}